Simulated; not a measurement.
{"formula": "Rb3PbCr2Br9", "space_group": "Cm", "property": "electric field gradients and quadrupole couplings", "method": {"name": "r²SCAN+U+rVV10 (U = 1 eV on Cr)", "program": "dft", "known_error": "In our tests on 74 crystals, none a known magnet or with a U, 83 quadrupole couplings lay typically 10% from the measured ones, but small ones can be far off, and in four salts with nearly degenerate d orbitals Fe's Mössbauer splittings were mostly 1.6 to 3 times too large."}, "notes": ["The gradients are for atoms at rest. Vzz is the tensor's principal value of largest size. A coupling is the size of eQVzz/h, for the isotope's tabulated quadrupole moment Q (Stone, IAEA, INDC(NDS)-0833, 2021). A site's number counts its element's sites in the structure's order.", "Spin–orbit coupling is left out, which can move the gradients at and beside Pb. In our tests it moved some heavy elements' by next to nothing, and Bi's in Bi₂Se₃ by over half.", "We haven't compared a gradient at Pb with measurement, so the known error doesn't cover it.", "The gradients are those of the magnetic state, whose order, uneven filling of the orbitals or slight distortion can give a site a gradient or an asymmetry that the structure's symmetry forbids. Where it makes a site's atoms differ, the largest is given. An NQR line leaves out the hyperfine field of that order, which would split it.", "The remaining notes are on the crystal's structure and ground state.", "In our tests on five chlorides and bromides, the gap in r²SCAN with a U was up to 1.5 eV too narrow.", "r²SCAN+U+rVV10 can choose the wrong magnetic order, or give one to a crystal that really has none.", "With a U, an order of the d orbitals can distort a crystal far more than it really does."], "caution": "The crystal's structure or ground state is in some doubt; see the notes after the results.", "structure": {"cell": {"a": 13.561, "b": 7.579, "c": 9.479, "beta": 90.59}, "sites": [["Rb", "2a", 0, 0, 0], ["Rb", "2a", 0.3207, 0, 0.3572], ["Rb", "2a", 0.6513, 0, 0.6742], ["Pb", "2a", 0.3282, 0, 0.8495], ["Cr", "2a", 0.6552, 0, 0.1922], ["Cr", "2a", 0.9877, 0, 0.4916], ["Br", "2a", 0.164, 0, 0.6554], ["Br", "2a", 0.5294, 0, 0.9931], ["Br", "2a", 0.7869, 0, 0.3796], ["Br", "4b", 0.0455, 0.2418, 0.3209], ["Br", "4b", 0.2597, 0.2582, 0.0498], ["Br", "4b", 0.4263, 0.2641, 0.6629]], "relaxed_in": "r²SCAN+U+rVV10 (U = 1 eV on Cr)", "starting_structure": "a calculated one from the Alexandria database"}, "values": {"sites": {"Rb1": {"Vzz_1e21_V_per_m2": 1.43, "asymmetry": 0.7, "isotope": "87Rb", "quadrupole_coupling_size_MHz": 4.62, "highest_NQR_line_MHz": 2.49}, "Rb2": {"Vzz_1e21_V_per_m2": 0.65, "asymmetry": 0.69, "isotope": "87Rb", "quadrupole_coupling_size_MHz": 2.09, "highest_NQR_line_MHz": 1.13}, "Rb3": {"Vzz_1e21_V_per_m2": -3.6, "asymmetry": 0.37, "isotope": "87Rb", "quadrupole_coupling_size_MHz": 11.6, "highest_NQR_line_MHz": 5.94}, "Pb": {"Vzz_1e21_V_per_m2": -5.64, "asymmetry": 0.65}, "Cr1": {"Vzz_1e21_V_per_m2": 6.89, "asymmetry": 0.04, "isotope": "53Cr", "quadrupole_coupling_size_MHz": 25.0, "highest_NQR_line_MHz": 12.5}, "Cr2": {"Vzz_1e21_V_per_m2": -5.76, "asymmetry": 0.01, "isotope": "53Cr", "quadrupole_coupling_size_MHz": 20.9, "highest_NQR_line_MHz": 10.5}, "Br1": {"Vzz_1e21_V_per_m2": 18.7, "asymmetry": 0.07, "Vzz_axis": "along its bonds to Cr and Pb", "isotope": "79Br", "quadrupole_coupling_size_MHz": 140, "highest_NQR_line_MHz": 69.9}, "Br2": {"Vzz_1e21_V_per_m2": 21.5, "asymmetry": 0.03, "Vzz_axis": "towards a neighbouring Cr", "isotope": "79Br", "quadrupole_coupling_size_MHz": 160, "highest_NQR_line_MHz": 80.2}, "Br3": {"Vzz_1e21_V_per_m2": 23.3, "asymmetry": 0.0, "Vzz_axis": "towards a neighbouring Cr", "isotope": "79Br", "quadrupole_coupling_size_MHz": 174, "highest_NQR_line_MHz": 87.1}, "Br4": {"Vzz_1e21_V_per_m2": 24.7, "asymmetry": 0.1, "Vzz_axis": "towards a neighbouring Cr", "isotope": "79Br", "quadrupole_coupling_size_MHz": 184, "highest_NQR_line_MHz": 92.3}, "Br5": {"Vzz_1e21_V_per_m2": 21.6, "asymmetry": 0.08, "Vzz_axis": "along its bonds to Cr and Pb", "isotope": "79Br", "quadrupole_coupling_size_MHz": 162, "highest_NQR_line_MHz": 80.8}, "Br6": {"Vzz_1e21_V_per_m2": 22.9, "asymmetry": 0.03, "Vzz_axis": "towards a neighbouring Cr", "isotope": "79Br", "quadrupole_coupling_size_MHz": 171, "highest_NQR_line_MHz": 85.6}}}, "ground_state": {"method": "r²SCAN+U+rVV10", "program": "dft", "energy_above_hull_meV_per_atom": 43, "magnetic_order": "ferromagnetic"}, "notes_on_the_results": {"notes": ["By Löwdin's projections, Br3's p orbital along the axis of Vzz holds 1.72 electrons, and the two across it 1.93 each on average; Br4's p orbital along the axis of Vzz holds 1.73 electrons, and the two across it 1.94 each on average; Br6's p orbital along the axis of Vzz holds 1.69 electrons, and the two across it 1.93 each on average. These counts move charge from anions to cations, so they compare only between sites with like neighbours, and to about 0.03 electron. In our tests such counts followed large changes of a gradient, but not always those of about 10%.", "The remaining notes are on the crystal's structure and ground state.", "The crystal's relaxation began in space group P-3m1 with 15 atoms in the primitive cell, and didn't keep that symmetry.", "The electrons with a U may settle in several states, and this is the lowest that a search found in this cell."]}, "run_times": {"this_property": ["r²SCAN+U+rVV10 single point with electric field gradients (30 atoms, 48 k-points, spin-polarised): 4.3 min on 16 vCPUs (Intel Xeon).", "r²SCAN+U+rVV10 single point (30 atoms, 48 k-points, spin-polarised): 5.2 min on 16 vCPUs (Intel Xeon).", "Together these used 2.5 vCPU-hours."]}}